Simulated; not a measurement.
{"reaction": "Hf(OMe)3(OEt) → Hf(OH)(OMe)3 + C2H4", "what": "Loss of an alkene from OEt in ethoxotrimethoxohafnium, in the gas", "ligands": {"OMe": "methoxo", "OEt": "ethoxo", "OH": "hydroxo"}, "about": "Each species is calculated as one uncharged molecule in vacuum, in its lowest form found, whatever its form in a real solid, liquid or vapour. Molecules are chosen to fill series, and some have never been made.", "series": ["Loss of an alkene from OEt in M(OMe)3(OEt), in the gas", "Loss of an alkene from X in Hf(OMe)3X, in the gas", "Loss of an alkene from OEt in Hf(OEt)Z3, in the gas"], "method": {"program": "The DFT code, in Gaussian basis sets, with all electrons and scalar relativity (X2C).", "structures": "Shapes, conformers and spins were searched with the learned potential OrbMol-v2. The lowest few of each spin were then relaxed in PBE0-D3(BJ), which also gave the harmonic vibrations. That used x2c-TZVPPall on C and H, and the energies' basis on other atoms.", "energies": "Single points on those structures, each with a search for lower electronic states, in x2c-TZVPPall (quadruple zeta from K on) with added diffuse functions, and with no counterpoise correction. Open shells are unrestricted, and so is a singlet where that lowers it. Each species has the spin that is lowest in ωB97M-V, which is the main method. ωB97M(2) is a double hybrid.", "CCSD(T)": "On restricted Hartree–Fock orbitals, in x2c-TZVPPall, plus MP2's change on going to x2c-QZVPPall with added diffuse functions. Hf to Hg instead have cc-pwCVTZ-PP and cc-pwCVQZ-PP, with core potentials. The valence is correlated, with any shells just under it, and the rest is frozen. It isn't extrapolated to a complete basis.", "thermal_terms": "An ideal gas at 1 bar, of rigid rotors with PBE0-D3(BJ)'s unscaled harmonic vibrations. The entropy of modes under about 100 cm⁻¹ is damped by Grimme's formula. Only one conformer counts, so entropies and free energies of floppy molecules are rough. All the methods share these terms, and the spin–orbit shift.", "charges_and_bond_orders": "Intrinsic charges and spin populations come from the DFT code's own form of intrinsic atomic orbitals, and bond orders are Wiberg–Mayer indices in similar orbitals.", "spin_orbit_coupling": "Its shift is that of self-consistent two-component PBE0, in a triple-zeta basis with spin–orbit core potentials on heavy atoms. A light degenerate radical has its first-order lowering instead, and a free F, Cl or Br atom has its hydride's shift plus that lowering (an atom's from the DFT code's built-in PBE atom)."}, "check_against_measurements": "This kind of step is unchecked, as the check had no such case. On 16 measured enthalpies of reductive elimination (of H2, CH4, SiH4 or a halogen, mostly from groups 13 and 14), ωB97M-V is off by a mean of 11 kJ/mol (3.7%), and passes the marks that were set beforehand.", "check_of_the_search": "Of 139 random reactions that were searched again, with 2.5 times the effort and other random starts, 0 of 263 species and 2 of 32 saddles came out over 4 kJ/mol lower. The largest fall in a barrier was 41 kJ/mol (13%). The reaction enthalpies moved by a mean of 0.1 kJ/mol (0.04%). That leaves out 1 whose repeat hadn't ended.", "products_less_reactants": {"enthalpy_at_298_K_kJ_per_mol": {"ωB97M-V": 60.4, "PBE0-D3(BJ)": 75.0, "r²SCAN-D4": 68.0, "ωB97M(2)": 64.2, "CCSD(T)": 58.4}, "agreement": "The 5 values agree on its sign. They span 17 kJ/mol, or 27% of ωB97M-V's.", "its_parts_kJ_per_mol": {"ωB97M-V electronic energy": 74.1, "spin–orbit shift": 0.0, "PBE0-D3(BJ) zero-point energy": -17.8, "heating to 298 K": 4.1}, "PBE0-D3(BJ)_entropy_at_298_K_J_per_mol_K": 168, "ωB97M-V_Gibbs_energy_at_1_bar_kJ_per_mol": {"298 K": 10, "500 K": -26, "700 K": -64}, "D3(BJ)_dispersion's_part_of_PBE0's_value_kJ_per_mol": 7.4}, "barrier": {"path": "One step, in the reactant's spin, in which a hydrogen moves from the alkyl group's second carbon to the ligand's donor atom, whose bond to that group breaks. No other mechanism was searched, and one may be faster.", "search": "It's the lowest found in 48 tries with the learned potential OrbMol-v2, refined in PBE0-D3(BJ). Only the potential's own saddle, which lies close by, was followed downhill to both sides.", "check_against_measurements": "This kind of step is unchecked, as the check had no such case. A check on 9 measured activation energies (of β-hydride elimination from alkyls of B, Al and Ga, and of the decay of SiH4, Si2H6 and GeH4) missed its marks, as only 5 gave a saddle in PBE0. With ωB97M-V added for such saddles, 9 of the same cases give one, and ωB97M-V is off by a mean of 10 kJ/mol (6.3%), and most on Si2H6, whose saddle lies under its products. Its changes between like molecules are 83% off, and too few are clear for a verdict.", "from_the_separate_reactants_to_the_saddle_without_tunnelling": {"enthalpy_at_298_K_kJ_per_mol": {"ωB97M-V": 275.1, "PBE0-D3(BJ)": 271.4, "r²SCAN-D4": 256.5, "ωB97M(2)": 274.8, "CCSD(T)": 279.6}, "agreement": "The 5 values agree on its sign. They span 23 kJ/mol, or 8% of ωB97M-V's.", "its_parts_kJ_per_mol": {"ωB97M-V electronic energy": 296.9, "spin–orbit shift": -0.1, "PBE0-D3(BJ) zero-point energy": -21.9, "heating to 298 K": 0.2}, "PBE0-D3(BJ)_entropy_at_298_K_J_per_mol_K": 7, "ωB97M-V_Gibbs_energy_at_1_bar_kJ_per_mol": {"298 K": 273, "500 K": 271, "700 K": 268}, "D3(BJ)_dispersion's_part_of_PBE0's_value_kJ_per_mol": -0.5}, "saddle_in_PBE0-D3(BJ)": {"imaginary_wavenumber_cm⁻¹": 1984, "breaking": [{"bond": "C–H", "length_Å": 1.406, "order": 0.39}, {"bond": "O–C", "length_Å": 1.86, "order": 0.47}], "forming": [{"bond": "O–H", "length_Å": 1.251, "order": 0.38}], "moving_hydrogen's_intrinsic_charge_e": 0.35, "centre's_intrinsic_charge_e": 1.57, "atoms_Å": "Hf 0.000 0.000 0.000; C -1.513 -0.327 2.903; O -0.917 -0.048 1.684; H -2.248 -1.134 2.806; H -0.767 -0.633 3.644; H -2.032 0.556 3.290; C -1.418 -1.992 -2.209; O -0.850 -1.108 -1.307; H -1.811 -1.456 -3.079; H -0.679 -2.719 -2.562; H -2.245 -2.543 -1.747; C 3.179 -0.809 0.339; O 1.831 -0.511 0.234; H 3.793 0.041 0.022; H 3.439 -1.668 -0.290; H 3.445 -1.053 1.373; C -1.045 4.010 -1.184; C -0.547 3.535 0.045; O -0.095 1.858 -0.621; H -2.117 4.084 -1.313; H -0.440 4.705 -1.752; H -0.608 2.691 -1.401; H 0.445 3.807 0.383; H -1.219 3.199 0.826"}}, "rates": {"method": "Transition-state theory for this one path, with no tunnelling or recrossing. It's capped where the step or its reverse would outrun the collisions of hard spheres 5 Å across. It's the forward rate alone, in the high-pressure limit, so a small molecule at a reactor's pressure can be far slower, and a surface far faster. The rates aren't checked against measurements, and an error of 10 kJ/mol changes one 8-fold at 300 °C. The methods share their entropies, whose error can be tenfold too, and isn't in the spread.", "200 °C": {"log10_of_the_rate_per_s": {"ωB97M-V": -16.9, "PBE0-D3(BJ)": -16.5, "r²SCAN-D4": -14.9, "ωB97M(2)": -16.9, "CCSD(T)": -17.4}, "spread_across_methods_in_powers_of_ten": 2.5, "in_ωB97M-V": {"set_by": "the saddle", "ΔH_kJ_per_mol": 276, "log10_of_the_prefactor_of_exp(−ΔH/RT)_per_s": 13.5}}, "300 °C": {"log10_of_the_rate_per_s": {"ωB97M-V": -11.5, "PBE0-D3(BJ)": -11.2, "r²SCAN-D4": -9.8, "ωB97M(2)": -11.5, "CCSD(T)": -11.9}, "spread_across_methods_in_powers_of_ten": 2.1, "in_ωB97M-V": {"set_by": "the saddle", "ΔH_kJ_per_mol": 277, "log10_of_the_prefactor_of_exp(−ΔH/RT)_per_s": 13.7}}, "400 °C": {"log10_of_the_rate_per_s": {"ωB97M-V": -7.7, "PBE0-D3(BJ)": -7.4, "r²SCAN-D4": -6.3, "ωB97M(2)": -7.7, "CCSD(T)": -8.0}, "spread_across_methods_in_powers_of_ten": 1.8, "in_ωB97M-V": {"set_by": "the saddle", "ΔH_kJ_per_mol": 277, "log10_of_the_prefactor_of_exp(−ΔH/RT)_per_s": 13.8}}}, "species": [{"species": "Hf(OMe)3(OEt)", "name": "ethoxotrimethoxohafnium", "formula": "C5H14HfO4", "spin": "singlet", "starts_relaxed": {"by the learned potential": 40, "by DFT, until clearly higher": 3}, "in_PBE0-D3(BJ)": {"bonds_to_the_centre": [{"ligand": "OMe", "count": 3, "distances_Å": {"Hf–O": 1.916}, "bond_order": 0.96, "relaxed_force_constant_N_per_m": 406, "ligand's_intrinsic_charge_e": -0.39}, {"ligand": "OEt", "count": 1, "distances_Å": {"Hf–O": 1.916}, "bond_order": 0.97, "relaxed_force_constant_N_per_m": 399, "ligand's_intrinsic_charge_e": -0.39}], "angles_degrees": {"O–Hf–O": [109, 110]}, "centre's_charge_e": {"intrinsic": 1.57, "Bader": 2.69}, "dipole_moment_D": 0.18, "highest_filled_level_eV": -7.46, "orbital_gap_eV": 7.19, "zero_point_energy_kJ_per_mol": 508.3, "entropy_at_298_K_J_per_mol_K": 575, "strongest_harmonic_infrared_bands_[cm⁻¹,km/mol]": [[488, 206], [1218, 697], [1229, 1379], [3002, 475], [3067, 244]], "atoms_Å": "Hf 0.000 0.000 0.000; C -1.531 -0.778 2.817; O -0.888 -0.465 1.633; H -2.354 -1.479 2.641; H -0.837 -1.242 3.527; H -1.945 0.121 3.286; C -1.423 -1.589 -2.516; O -0.828 -0.920 -1.461; H -1.840 -0.882 -3.241; H -0.696 -2.221 -3.037; H -2.238 -2.230 -2.161; C 3.185 -0.842 0.182; O 1.846 -0.502 0.104; H 3.818 0.051 0.141; H 3.470 -1.497 -0.648; H 3.400 -1.368 1.119; C -1.018 3.428 -1.898; C -0.269 3.236 -0.597; O -0.129 1.891 -0.280; H -2.018 2.994 -1.833; H -1.117 4.491 -2.130; H -0.488 2.944 -2.720; H 0.724 3.696 -0.667; H -0.801 3.745 0.217"}}, {"species": "Hf(OH)(OMe)3", "name": "hydroxotrimethoxohafnium", "formula": "C3H10HfO4", "spin": "singlet", "starts_relaxed": {"by the learned potential": 32, "by DFT, until clearly higher": 1}, "in_PBE0-D3(BJ)": {"bonds_to_the_centre": [{"ligand": "OH", "count": 1, "distances_Å": {"Hf–O": 1.934}, "bond_order": 0.96, "relaxed_force_constant_N_per_m": 250, "ligand's_intrinsic_charge_e": -0.43}, {"ligand": "OMe", "count": 3, "distances_Å": {"Hf–O": 1.913}, "bond_order": 0.97, "relaxed_force_constant_N_per_m": 408, "ligand's_intrinsic_charge_e": -0.39}], "angles_degrees": {"O–Hf–O": [108, 109, 110]}, "centre's_charge_e": {"intrinsic": 1.6, "Bader": 2.7}, "dipole_moment_D": 0.73, "highest_filled_level_eV": -7.57, "orbital_gap_eV": 7.24, "zero_point_energy_kJ_per_mol": 356.3, "entropy_at_298_K_J_per_mol_K": 524, "strongest_harmonic_infrared_bands_[cm⁻¹,km/mol]": [[492, 198], [1228, 1384], [3004, 366], [3070, 239], [4034, 176]], "atoms_Å": "Hf 0.000 0.000 0.000; O -0.523 0.358 -1.827; H -1.144 0.663 -2.478; C -1.215 -2.911 0.960; O -0.721 -1.680 0.563; H -1.836 -2.809 1.856; H -1.828 -3.357 0.170; H -0.398 -3.603 1.189; C 3.294 -0.101 0.097; O 1.911 -0.054 0.078; H 3.646 -1.055 0.505; H 3.703 0.705 0.716; H 3.701 0.007 -0.915; C -1.077 2.315 2.081; O -0.664 1.371 1.156; H -1.603 1.840 2.915; H -0.220 2.864 2.487; H -1.755 3.039 1.618"}}, {"species": "C2H4", "name": "ethylene", "formula": "C2H4", "smiles": "C=C", "spin": "singlet"}], "run_times": ["search over shapes, conformers and spins, with the learned potential OrbMol-v2, 3 runs (6 to 24 atoms): 14 to 153 s each on 4 vCPUs (AMD EPYC).", "PBE0-D3(BJ) relaxations and vibrations, in the DFT code (24 atoms): 444 s on 16 vCPUs (AMD EPYC).", "single points in four functionals, with PBE0's charges and bond orders, in the DFT code, 2 runs (24 atoms): 149 to 150 s each on 16 vCPUs (AMD EPYC).", "PBE0-D3(BJ) relaxations and vibrations, in the DFT code (18 atoms): 213 s on 8 vCPUs (AMD EPYC).", "single points in four functionals, with PBE0's charges and bond orders, in the DFT code (18 atoms): 90 s on 8 vCPUs (AMD EPYC).", "PBE0-D3(BJ) relaxations and vibrations, in the DFT code (6 atoms): 10 s on 4 vCPUs (AMD EPYC).", "single points in four functionals, with PBE0's charges and bond orders, in the DFT code (6 atoms): 17 s on 4 vCPUs (AMD EPYC).", "PBE0 single points without and with spin–orbit coupling, in the DFT code, 3 runs (18 to 24 atoms): 9 to 26 s each on 8 vCPUs (AMD EPYC).", "CCSD(T) in a triple-zeta basis, and MP2 in a quadruple-zeta one, in the DFT code, 2 runs (24 atoms): 38 to 43 s each on one H100.", "CCSD(T) in a triple-zeta basis, and MP2 in a quadruple-zeta one, in the DFT code (18 atoms): 240 s on 32 vCPUs (AMD EPYC).", "PBE0 single points without and with spin–orbit coupling, in the DFT code (6 atoms): 3 s on 4 vCPUs (AMD EPYC).", "CCSD(T) in a triple-zeta basis, and MP2 in a quadruple-zeta one, in the DFT code (6 atoms): 5 s on 4 vCPUs (AMD EPYC).", "search for the saddle point, with the learned potential OrbMol-v2 (24 atoms): 464 s on 4 vCPUs (AMD EPYC).", "PBE0-D3(BJ) saddle search and vibrations, in the DFT code (24 atoms): 182 s on 16 vCPUs (AMD EPYC)."]}